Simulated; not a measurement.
{"formula": "Ni3AuSi6", "space_group": "R-3m", "property": "vacancy", "of": {"defect": "Si vacancy", "site": ["Si", "6c", 0, 0, 0.2142], "charge": 0}, "method": {"name": "r²SCAN supercell, relaxed in a fixed cell", "program": "dft", "known_error": "In 25 pure metals the vacancy's energy was 0.3 eV from the measured one on average and up to 1.1 eV off; no alloy or metallic compound was checked, and of magnetic compounds only two oxides, whose O vacancies were 0.3 and 0.9 eV too high."}, "notes": ["It is in a supercell of 70 atoms that repeats every 9.9 Å.", "In the compound the chemical potential of Si is at most its element's, and wherever it is lower, the vacancy costs less by as much.", "An element's sites are numbered in the order in which the structure lists them.", "The values leave out spin–orbit coupling."], "values": {"formation_energy_with_its_atom_put_in_its_element_eV": 1.14, "the_same_with_no_atom_moved_eV": 1.32, "element_as": "Si (space group Fd-3m)", "change_of_net_moment_muB": 0.0}, "structure": {"cell": {"a": 3.749, "c": 33.659}, "sites": [["Ni", "3a", 0, 0, 0], ["Ni", "6c", 0, 0, 0.4245], ["Au", "3b", 0, 0, 0.5], ["Si", "6c", 0, 0, 0.0697], ["Si", "6c", 0, 0, 0.2142], ["Si", "6c", 0, 0, 0.3574]], "relaxed_in": "r²SCAN", "starting_structure": "a calculated one from the Materials Project"}, "ground_state": {"method": "r²SCAN", "program": "dft", "energy_above_hull_meV_per_atom": 0, "magnetic_order": "none"}, "notes_on_the_results": {"notes": ["Of the sites that DFT relaxed, the cheapest is Si2.", "Relaxing moves the nearest atoms: 3 Ni by 0.02 Å outwards; 3 Au by 0.04 Å outwards; 3 Si by 0.01 Å inwards.", "A learned potential (PET-OMat) gave DFT its first guesses, and found no other low minimum by pushing the atoms around this vacancy. Also relaxed: Si3 from its first guess, at the same energy (its largest move is Si's 0.11 Å); Si3 from a pushed guess, 0.31 eV higher (its largest move is Ni's 2.08 Å and its shortest new contact is Ni–Ni at 2.49 Å); Si1, 0.35 eV higher (its largest move is Au's 0.09 Å). Part of that comparison is only on the relaxation's coarser k-points."]}, "run_times": {"this_property": ["The learned potential PET-OMat, relaxations of a supercell with a vacancy (69 atoms, 3 defect positions): 67 s on 16 vCPUs (AMD EPYC).", "r²SCAN relaxation in a fixed cell, 4 runs (18 k-points): from 62 s (69 atoms, 4 steps) to 93 s (69 atoms, 5 steps) on 16 vCPUs, summing to 5.0 min.", "r²SCAN relaxation in a fixed cell (69 atoms, 18 k-points, 4 steps): 5 s on one H100 GPU.", "r²SCAN single point, 12 runs: from 17 s (10 atoms, 126 k-points) to 25 min (69 atoms, 18 k-points, spin-polarised) on 4 vCPUs, summing to 58 min.", "r²SCAN single point, 3 runs (69 atoms): from 5 s (18 k-points, spin-polarised) to 11 s (168 k-points) on one H100 GPU, summing to 26 s.", "Together these used 5.5 vCPU-hours and 31 s of an H100.", "Its runs, timed or not, include those on the perfect crystal, but not any shared ones behind its element's energy."]}}